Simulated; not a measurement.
{"formula": "Ag5AsO6", "space_group": "C2/m", "property": "magnetic ground state among collinear orders", "method": {"name": "r²SCAN", "program": "dft", "known_error": "On oxides and halides that come out as metals without a U in our tests, it told rightly whether a magnet has a net moment or is an antiferromagnet in 25 of 44, and gave moments to 32 of 38 that have no magnetic order. Its competing phases and elements may have used any of our builds. Put on one zero, their energies agreed within 0.13 meV per atom in nine of ten, but about one magnetic run in fifty ended in another state."}, "caution": "Some of these results are doubtful; see the notes after them.", "values": {"magnetic_order": "none", "kind_of_order_is_decided_in_this_method": true, "net_moment_μB_per_formula_unit": 0.0}, "structure": {"cell": {"a": 5.864, "b": 9.825, "c": 5.809, "beta": 114.82}, "sites": [["Ag", "2a", 0, 0, 0], ["Ag", "4g", 0, 0.3431, 0], ["Ag", "4h", 0, 0.1762, 0.5], ["As", "2d", 0, 0.5, 0.5], ["O", "4i", 0.2737, 0, 0.6451], ["O", "8j", 0.1892, 0.3666, 0.7286]], "relaxed_in": "r²SCAN", "starting_structure": "a calculated one from the Alexandria database"}, "ground_state": {"method": "r²SCAN", "program": "dft", "energy_above_hull_meV_per_atom": 72}, "notes_on_the_results": {"notes": ["No lower state came from starting with parallel or opposed spins.", "By the formula's charges, there are holes on its Ag or its anions, which r²SCAN may spread too far. So the real crystal may have moments or a gap, as most other salts with such holes do in our calculations."]}}